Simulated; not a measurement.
{"formula": "As2Se3", "space_group": "P-1", "property": "phonon spectrum", "method": {"name": "harmonic phonons by finite displacements in r²SCAN+rVV10", "program": "The DFT code for the forces and phonopy 4.13 for the interpolation, with our own scripts for the force constants and sums", "known_error": "In our tests of r²SCAN on insulators without moments, the highest optical frequency at Γ, without any longitudinal shift, was typically 1.3% from the measured one (91 crystals) and the entropy at 298 K 1.2% (62), with nine in ten within about 6 and 4%, but one soft polar mode was 30% too low."}, "notes": ["The force constants are from frozen waves at 8 distinct wavevectors, on a superlattice that is at least 12 Å across.", "The LO–TO splitting is from Born charges and ε∞ found by perturbation theory with r²SCAN.", "The sums over the modes are given whether or not the crystal survives to each temperature, and leave out anharmonicity and thermal expansion.", "An instability between the calculated wavevectors could be missed, as could a weak one to a uniform strain.", "The Debye temperature is that of a Debye spectrum with the same mean frequency, and can lie far from the usual one, which rests on the sound waves.", "The dispersion's lines are in the reciprocal axes of the conventional cell, and run from Γ up to the wave that doubles the primitive cell. A point with * is interpolated, which is least sure for the lowest branches, and can make a real mode imaginary. At ζ = 0 the longitudinal modes have their shift for that direction.", "Wavevectors q are in the reciprocal axes of the conventional cell.", "The remaining notes are on the crystal's structure and ground state.", "The gap in r²SCAN+rVV10 is typically 20 to 30% too narrow, by our tests."], "caution": "Some of these results are doubtful; see the notes after them.", "structure": {"cell": {"a": 6.063, "b": 9.103, "c": 10.547, "alpha": 102.12, "beta": 102.63, "gamma": 89.73}, "sites": [["As", "2i", 0.0573, 0.1292, 0.1643], ["As", "2i", 0.1786, 0.8173, 0.3373], ["As", "2i", 0.3925, 0.6878, 0.6667], ["As", "2i", 0.3942, 0.3701, 0.8275], ["Se", "2i", 0.0545, 0.2848, 0.8804], ["Se", "2i", 0.0854, 0.0779, 0.3829], ["Se", "2i", 0.2316, 0.3792, 0.2438], ["Se", "2i", 0.2604, 0.4275, 0.6104], ["Se", "2i", 0.3219, 0.7824, 0.8853], ["Se", "2i", 0.4955, 0.881, 0.2551]], "relaxed_in": "r²SCAN+rVV10", "starting_structure": "a guess, made by putting other elements into another crystal's structure, and relaxing or resizing it with learned potentials"}, "values": {"has_imaginary_modes": null, "highest_frequency_cm-1": 281, "optical_frequencies_at_gamma_cm-1": [14, 27, 29, 44, 45, 48, 49, 52, 52, 54, 56, 59, 62, 72, 77, 80, 83, 87, 89, 92, 97, 98, 99, 107, 108, 117, 119, 127, 129, 137, 138, 139, 140, 220, 221, 221, 223, 224, 226, 231, 233, 234, 237, 244, 245, 246, 249, 251, 252, 258, 259, 259, 265, 272, 272, 276, 277], "frequencies_at_zone_boundary_cm-1": {"q = (0, 0, 1/2)": [8, 12, 17, 21, 36, 36, 39, 40, 42, 47, 48, 49, 54, 59, 60, 63, 71, 77, 77, 85, 86, 90, 95, 96, 99, 99, 107, 107, 114, 122, 126, 130, 137, 137, 138, 139, 220, 221, 222, 223, 224, 226, 231, 233, 234, 236, 244, 245, 247, 249, 252, 252, 256, 261, 262, 265, 272, 273, 275, 278], "q = (0, 1/2, 0)": [18, 21, 30, 31, 33, 34, 39, 40, 43, 43, 49, 50, 56, 57, 58, 62, 73, 75, 78, 80, 87, 87, 92, 92, 100, 103, 104, 104, 123, 123, 125, 126, 138, 138, 140, 140, 221, 222, 225, 225, 227, 230, 233, 235, 238, 240, 240, 241, 248, 249, 250, 250, 260, 260, 263, 264, 274, 275, 275, 276], "q = (1/2, 1/2, 0)": [24, 26, 30, 35, 38, 40, 41, 43, 47, 48, 53, 53, 72, 73, 74, 76, 77, 78, 78, 80, 86, 89, 90, 95, 96, 97, 98, 103, 117, 118, 119, 119, 129, 130, 130, 132, 218, 218, 219, 222, 232, 234, 235, 236, 239, 240, 241, 242, 249, 250, 251, 253, 256, 258, 259, 260, 275, 277, 278, 279], "q = (1/2, 0, 1/2)": [28, 29, 32, 34, 39, 41, 44, 48, 48, 49, 52, 53, 60, 66, 68, 70, 77, 80, 80, 82, 86, 88, 93, 97, 98, 98, 105, 107, 114, 115, 116, 121, 123, 125, 134, 138, 217, 218, 222, 222, 230, 231, 237, 237, 238, 240, 245, 246, 246, 248, 252, 252, 254, 256, 260, 261, 272, 275, 281, 281], "q = (0, 1/2, 1/2)": [28, 28, 30, 32, 33, 34, 36, 37, 43, 44, 48, 49, 55, 55, 59, 60, 72, 76, 77, 80, 87, 87, 91, 93, 101, 103, 104, 104, 123, 123, 125, 125, 138, 138, 140, 140, 222, 222, 224, 225, 228, 229, 233, 234, 237, 238, 240, 240, 248, 249, 250, 250, 259, 260, 264, 265, 273, 274, 276, 277], "q = (1/2, 0, 0)": [28, 30, 34, 34, 42, 42, 43, 46, 48, 50, 50, 54, 62, 63, 68, 70, 78, 79, 81, 83, 84, 87, 93, 97, 97, 98, 106, 107, 114, 115, 116, 121, 123, 125, 135, 137, 218, 218, 221, 223, 230, 231, 236, 237, 238, 240, 246, 246, 248, 250, 251, 252, 254, 255, 260, 261, 272, 275, 281, 281], "q = (1/2, 1/2, 1/2)": [29, 29, 31, 32, 37, 37, 40, 43, 47, 49, 49, 55, 71, 72, 74, 76, 78, 79, 79, 80, 86, 89, 92, 93, 95, 98, 99, 102, 117, 118, 119, 119, 130, 130, 131, 131, 217, 219, 220, 221, 233, 234, 234, 237, 239, 240, 241, 241, 248, 250, 250, 252, 258, 258, 258, 260, 276, 277, 277, 279]}, "dispersion_cm-1": {"(ζ, 0, 0)": {"ζ = 0": [0, 0, 0, 14, 27, 29, 44, 45, 48, 49, 52, 52, 54, 56, 59, 62, 72, 77, 80, 83, 87, 89, 92, 97, 98, 99, 107, 108, 117, 119, 127, 129, 137, 138, 139, 140, 221, 221, 223, 224, 226, 229, 231, 233, 234, 242, 244, 245, 246, 249, 251, 252, 258, 259, 259, 265, 272, 272, 276, 277], "ζ = 1/4*": [13, 23, 30, 32, 35, 40, 41, 46, 49, 50, 52, 54, 55, 59, 65, 68, 74, 77, 80, 82, 85, 86, 88, 91, 98, 101, 106, 107, 118, 120, 124, 125, 131, 132, 136, 138, 219, 220, 222, 223, 228, 230, 234, 235, 236, 242, 245, 245, 247, 249, 252, 253, 255, 257, 259, 264, 272, 273, 278, 279], "ζ = 1/2": [28, 30, 34, 34, 42, 42, 43, 46, 48, 50, 50, 54, 62, 63, 68, 70, 78, 79, 81, 83, 84, 87, 93, 97, 97, 98, 106, 107, 114, 115, 116, 121, 123, 125, 135, 137, 218, 218, 221, 223, 230, 231, 236, 237, 238, 240, 246, 246, 248, 250, 251, 252, 254, 255, 260, 261, 272, 275, 281, 281]}, "(0, ζ, 0)": {"ζ = 0": [0, 0, 0, 14, 27, 29, 44, 45, 48, 49, 52, 52, 54, 56, 59, 62, 72, 77, 80, 83, 87, 90, 92, 97, 98, 99, 107, 108, 117, 119, 127, 129, 137, 138, 139, 140, 220, 221, 223, 224, 226, 231, 233, 234, 235, 239, 244, 245, 246, 249, 251, 252, 258, 259, 262, 265, 272, 272, 276, 277], "ζ = 1/4*": [11, 15, 20, 22, 26, 34, 41, 43, 44, 49, 51, 52, 54, 57, 59, 62, 72, 76, 81, 81, 88, 88, 89, 97, 99, 100, 105, 107, 118, 122, 126, 127, 137, 139, 139, 140, 220, 222, 223, 224, 226, 232, 233, 235, 236, 239, 242, 244, 247, 249, 251, 252, 258, 261, 262, 265, 273, 273, 276, 276], "ζ = 1/2": [18, 21, 30, 31, 33, 34, 39, 40, 43, 43, 49, 50, 56, 57, 58, 62, 73, 75, 78, 80, 87, 87, 92, 92, 100, 103, 104, 104, 123, 123, 125, 126, 138, 138, 140, 140, 221, 222, 225, 225, 227, 230, 233, 235, 238, 240, 240, 241, 248, 249, 250, 250, 260, 260, 263, 264, 274, 275, 275, 276]}, "(0, 0, ζ)": {"ζ = 0": [0, 0, 0, 14, 27, 29, 44, 45, 48, 49, 52, 52, 54, 56, 60, 62, 72, 77, 81, 83, 87, 89, 92, 97, 98, 99, 107, 108, 117, 119, 127, 129, 137, 138, 139, 140, 220, 221, 221, 223, 224, 226, 231, 233, 234, 237, 244, 245, 246, 249, 251, 252, 258, 259, 262, 265, 272, 273, 276, 277], "ζ = 1/4*": [5, 10, 13, 20, 26, 31, 41, 46, 47, 47, 50, 51, 53, 59, 59, 63, 71, 77, 79, 84, 87, 90, 93, 97, 98, 99, 107, 108, 115, 121, 127, 130, 137, 137, 139, 139, 220, 221, 222, 223, 224, 226, 231, 233, 234, 236, 244, 245, 247, 249, 251, 252, 257, 260, 262, 265, 272, 273, 275, 278], "ζ = 1/2": [8, 12, 17, 21, 36, 36, 39, 40, 42, 47, 48, 49, 54, 59, 60, 63, 71, 77, 77, 85, 86, 90, 95, 96, 99, 99, 107, 107, 114, 122, 126, 130, 137, 137, 138, 139, 220, 221, 222, 223, 224, 226, 231, 233, 234, 236, 244, 245, 247, 249, 252, 252, 256, 261, 262, 265, 272, 273, 275, 278]}}, "density_of_states": {"bin_width_cm-1": 20, "percent_of_modes": [1, 9, 12, 9, 12, 6, 11, 0, 0, 0, 2, 14, 14, 9, 0]}, "mean_frequency_cm-1": 145, "mean_frequency_by_element_cm-1": {"As": 165, "Se": 132}, "debye_temperature_of_the_mean_frequency_K": 279, "widest_gap_cm-1": 77, "branch_groups": [{"branches": 28, "range_cm-1": [0, 108], "kinetic_energy_percent": {"Se": 70, "As": 30}}, {"branches": 8, "range_cm-1": [114, 140], "kinetic_energy_percent": {"Se": 58, "As": 42}}, {"branches": 24, "range_cm-1": [217, 281], "kinetic_energy_percent": {"As": 51, "Se": 49}}], "zero_point_energy_meV_per_atom": 27.1, "vibrational_free_energy_meV_per_atom": {"50 K": 25, "100 K": 19, "200 K": -7, "298 K": -43, "600 K": -199, "1000 K": -465}, "vibrational_entropy_J_per_K_mol_atoms": {"50 K": 7.9, "100 K": 17.3, "200 K": 31.2, "298 K": 40.4, "600 K": 57.3, "1000 K": 70.0}, "isochoric_heat_capacity_J_per_K_mol_atoms": {"50 K": 10.3, "100 K": 17.1, "200 K": 22.2, "298 K": 23.6, "600 K": 24.6, "1000 K": 24.8}, "isochoric_specific_heat_at_298_K_J_per_g_K": 0.306, "mean_on_site_force_constant_N_per_m": {"As": 155, "Se": 115}, "rms_displacement_along_one_axis_at_298_K_Å": null, "rms_displacement_along_one_axis_at_0_K_Å": null, "rms_displacement_by_axis_at_298_K_Å": null}, "measured": ["Measured on As2Se3 (amorphous): Debye temperature 350 K (calorimetric, glass, from Cp-T curves up to Tg, ±50 K, heat capacity curves).", "Measured on As2Se3 (amorphous): Debye temperature 144 K (low-temperature limit).", "Measured on As2Se3 (P21/c): heat capacity 121.6 J/(mol K), or 24.32 J/(K·mol of atoms) (298 K).", "Measured on As2Se3 (P21/c): heat capacity 121.4 J/(mol K) (298.15 K, adiabatic calorimetry).", "Measured on As2Se3 (phase not stated): heat capacity 121.6 J/(mol K) (298 K).", "Measured on As2Se3 (phase not stated): standard entropy 194.6 J/(mol K) (298 K).", "Measured on As2Se3 (phase not stated): standard entropy 194.56 J/(mol K) (single crystal, 298.15 K).", "Measured on As2Se3 (P21/c): standard entropy 193.8 J/(mol K) (298.15 K, integration of heat capacity measured from very low temperatures)."], "ground_state": {"method": "r²SCAN+rVV10", "program": "dft", "energy_above_hull_meV_per_atom": 21, "magnetic_order": "none"}, "notes_on_the_results": {"notes": ["The mode of 8 cm⁻¹ at q = (0, 0, 1/2) is within the calculation's noise of zero, and so might be imaginary.", "The optical frequencies at Γ are without the shift of the longitudinal modes, which takes none above the highest.", "The zone's boundary is listed only where a wave doubles the cell. The softest mode there has 63% of its kinetic energy on Se and 37% on As, and moves the atoms mostly along a.", "A mode at Γ or on the zone's boundary is too soft, beside the calculation's noise, to be sure of its frequency or that it's real, so the displacements are unsettled and may be far off, and the sums at 50 to 200 K are less sure than the rest.", "The remaining notes are on the crystal's structure and ground state.", "The crystal lies 21 meV per atom above another structure of this formula, a measured one (COD 9011471) in space group P2_1/c."]}, "run_times": {"this_property": ["r²SCAN+rVV10 single point, 271 runs: from 20 s (20 atoms, 48 k-points) to 2.4 min (40 atoms, 24 k-points) on 16 vCPUs, summing to 5.0 h.", "r²SCAN DFPT permittivity and Born charges with their ground state (20 atoms, 36 k-points, further k-points of its own for the field's response): 2.0 min on 16 vCPUs (AMD EPYC).", "phonopy, phonon spectrum and thermal properties from given force constants (20 atoms): 7 s on 4 vCPUs (AMD EPYC).", "phonopy, phonon density of states from given force constants (20 atoms): 3 s on 4 vCPUs (AMD EPYC).", "phonopy, phonon dispersion from given force constants (20 atoms): 2 s on 4 vCPUs (AMD EPYC).", "Together these used 81 vCPU-hours."]}}